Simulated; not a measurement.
{"formula": "LiBiO2", "space_group": "Ibam", "property": "band gap", "method": {"name": "HSE06, without phonons or spin–orbit coupling, but for the values that name the coupling", "program": "dft", "known_error": "In our tests on 150 semiconductors to which it gave 1 to 4 eV, HSE06 missed the measured gap by 0.3 eV on average, and was up to about 1 eV too narrow in ionic ones."}, "notes": ["HSE06's band edges were sought on its k-mesh, at points where the ground state's bands lie at or near their edges, and where its own levels pointed to a narrower gap. So a place that symmetry doesn't fix is usually taken from those bands, and is only rough.", "The change that spin–orbit coupling makes to the gap is from HSE06 made self-consistent with it.", "In our tests on 16 gaps under 4 eV, HSE06 with the coupling was 0.2 eV narrower than measured on average, and it can be 1 eV narrower in an ionic crystal.", "Coordinates of k are in the reciprocal axes of the conventional cell."], "structure": {"cell": {"a": 5.301, "b": 18.138, "c": 4.658}, "sites": [["Li", "8g", 0, 0.2488, 0.25], ["Bi", "8j", 0.2434, 0.0896, 0], ["O", "8j", 0.153, 0.9167, 0], ["O", "8j", 0.2462, 0.7021, 0]], "relaxed_in": "r²SCAN+rVV10", "starting_structure": "a calculated one from the Materials Project"}, "values": {"band_gap_eV": 3.13, "gap_type": "indirect", "valence_top_at": "near k = (0.52, 0, 0.37)", "conduction_bottom_at": "near k = (0.5, 0.4, 0.32)", "least_direct_gap_eV": 3.17, "least_direct_gap_at": "near k = (0.5, 0, 0.34)", "band_gap_with_spin_orbit_eV": 2.98, "gap_type_with_spin_orbit": "indirect, but nearly direct", "least_direct_gap_with_spin_orbit_eV": 3.01}, "ground_state": {"method": "r²SCAN+rVV10", "program": "dft", "energy_above_hull_meV_per_atom": 0, "band_gap_eV": 2.56, "band_gap_with_spin_orbit_eV": 2.41, "magnetic_order": "none"}, "notes_on_the_results": {"notes": ["At their nearest, the two edges' k-points lie 0.15 Å⁻¹ apart."]}, "run_times": {"this_property": ["HSE06 single point with band energies, 2 runs (16 atoms): 20 s (25 k-points, bands at 4 k-points) and 35 s (64 k-points, bands at 7 k-points) on 16 vCPUs (AMD EPYC).", "HSE06+SOC single point with band energies (16 atoms, 25 k-points, bands at 4 k-points): 2.0 min on 16 vCPUs (AMD EPYC).", "Together these used 46 vCPU-minutes."]}}